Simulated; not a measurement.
{"formula": "InOBr", "space_group": "Pmmn", "property": "spin–orbit splittings at the band edges", "method": {"name": "r²SCAN with spin–orbit coupling", "program": "dft", "known_error": "In our tests on 11 semiconductors with no atom heavier than tellurium, r²SCAN's split-off energies were typically 5% under the measured ones (in Carrier and Wei, arXiv:cond-mat/0403409), while its gaps are usually too narrow, and its spin splittings have had only one test against measurement (Sakano et al., arXiv:1205.3005)."}, "notes": ["The bands, and so the gap, were made self-consistent with spin–orbit coupling, with no atom moved.", "The crystal has an inversion, which with time reversal keeps every level twofold, so no band's spins are split.", "Coordinates of k are in the reciprocal axes of the conventional cell.", "The remaining notes are on the crystal's structure and ground state.", "The gap in r²SCAN+rVV10 is typically 20 to 30% too narrow, by our tests."], "structure": {"origin_choice": 2, "cell": {"a": 3.632, "b": 4.054, "c": 8.655}, "sites": [["In", "2a", 0.25, 0.25, 0.1145], ["O", "2b", 0.25, 0.75, 0.0379], ["Br", "2b", 0.25, 0.75, 0.66]], "relaxed_in": "r²SCAN+rVV10", "starting_structure": "a calculated one from the Materials Project"}, "values": {"r²SCAN_gap_without_the_coupling_eV": 2.73, "r²SCAN_gap_with_the_coupling_eV": 2.62, "valence_top_at": "zone-boundary point k = (0, 0, 0.5)", "conduction_bottom_at": "Γ", "valence_spin_splitting_meV": 0, "valence_spin_splitting_coefficient_α_eV_Å": 0, "conduction_spin_splitting_meV": 0, "conduction_spin_splitting_coefficient_α_eV_Å": 0}, "ground_state": {"method": "r²SCAN+rVV10", "program": "dft", "energy_above_hull_meV_per_atom": 0, "magnetic_order": "none"}, "notes_on_the_results": {"notes": ["Without the coupling, neither edge is a threefold level that lies clear of the other bands, so no split-off energy is given."]}, "run_times": {"this_property": ["r²SCAN single point, 2 runs (6 atoms): 4 s (80 k-points) and 9 s (294 k-points) on 4 vCPUs (AMD EPYC).", "r²SCAN single point with band energies, 2 runs (6 atoms, 80 k-points): 7 s (bands at 19 k-points) and 8 s (bands at 101 k-points) on 4 vCPUs (AMD EPYC).", "r²SCAN+SOC single point with band energies (6 atoms, 80 k-points, with a search for the band edges over many further k-points): 6 s on 16 vCPUs (AMD EPYC).", "Together these used 3.5 vCPU-minutes."]}}